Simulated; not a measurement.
{"formula": "Li2PaGeSe4", "space_group": "P2/m", "property": "relaxed structure and formation energy", "method": {"name": "r²SCAN", "program": "dft", "known_error": "On compounds of Pa to Cm in our tests, with or without rVV10, it missed over 50 measured formation enthalpies by 0.07 to 0.08 eV per atom and 147 volumes by 2.2% on average. Its competing phases and elements may have used any of our builds. Put on one zero, their energies agreed within 0.13 meV per atom in nine of ten, but about one magnetic run in fifty ended in another state."}, "notes": ["A learned potential took the relaxation's first steps, and DFT finished it. No distortion of lower symmetry was looked for, except any that an order of spins or orbitals brings, so the crystal may be unstable against one.", "The values with spin–orbit coupling rest on a further run, with no atom moved and the spins started along c. All the others leave it out. With Pa to Cm we haven't tested the coupling's effect on the formation energy against measurement, and it can differ much between functionals and between programs.", "The hull is built from a list of measured and predicted phases of these elements, in the same method. Most of those were relaxed by a learned potential and then loosely by DFT, which in a few left the potential's cell as it was.", "In our tests the cohesive energies of Th to Cm missed by up to 1 eV per atom.", "A label such as Li1 counts that element's sites, in the structure's order.", "Our list of phases has no other structure of this formula, so none was compared.", "Few compounds of Pa have been made, so a missing competing phase is likelier than usual.", "A partly filled 5f shell has several states in r²SCAN, and a calculation can end in one that is up to 0.1 eV per atom above the lowest, with another gap and another ranking of the magnetic orders.", "The moments on protactinium are the spins alone, without the orbital moment, which opposes the spin and is usually as large or larger. The real moments on protactinium, and their order, may be quite different, or they may vanish.", "Protactinium has no stable isotope, so this crystal is radioactive.", "r²SCAN can give a metal moments that are too large, or that the real one lacks, and can choose the wrong order."], "caution": "Some of these results are doubtful; see the notes after them.", "structure": {"cell": {"a": 6.829, "b": 3.997, "c": 7.111, "beta": 109.46}, "sites": [["Li", "1a", 0, 0, 0], ["Li", "1f", 0, 0.5, 0.5], ["Pa", "1e", 0.5, 0.5, 0], ["Ge", "1g", 0.5, 0, 0.5], ["Se", "2m", 0.2451, 0, 0.7417], ["Se", "2n", 0.254, 0.5, 0.2471]], "relaxed_in": "r²SCAN", "before_relaxation": {"source": "a calculated one from the Alexandria database", "space_group": "P2/m", "cell": {"a": 6.807, "b": 4.028, "c": 7.127, "beta": 109.59}, "sites": [["Li", "1a", 0, 0, 0], ["Li", "1f", 0, 0.5, 0.5], ["Pa", "1e", 0.5, 0.5, 0], ["Ge", "1g", 0.5, 0, 0.5], ["Se", "2m", 0.2455, 0, 0.7437], ["Se", "2n", 0.2525, 0.5, 0.2469]]}}, "values": {"formation_energy_eV_per_atom": -1.179, "energy_above_hull_meV_per_atom": 84, "cohesive_energy_eV_per_atom": 4.12, "band_gap_eV": 0.0, "states_at_fermi_level_per_eV_per_atom": 0.17, "unenhanced_sommerfeld_coefficient_mJ_per_K2_per_mol_of_atoms": 0.4, "density_g_per_cm3": 5.75, "volume_Å3_per_atom": 22.87, "magnetic_order": "ferromagnetic", "kind_of_order_is_decided_in_this_method": false, "net_moment_μB_per_formula_unit": 1.0, "formation_energy_with_spin_orbit_eV_per_atom": -1.181, "band_gap_with_spin_orbit_eV": 0.0, "states_at_fermi_level_with_spin_orbit_per_eV_per_atom": 0.22, "dimensions_of_bonding": 3, "is_polar": false, "nearest_neighbours_Å": {"Li–Se": 2.8, "Pa–Se": 2.81, "Ge–Se": 2.82}, "neighbours": {"Li1": "6 Se (4 at 2.84 and 2 at 2.87 Å) [LiSe₆ octahedron]", "Li2": "6 Se (4 at 2.80 and 2 at 2.88 Å) [LiSe₆ octahedron]", "Pa": "6 Se (2 at 2.81 and 4 at 2.88 Å) [PaSe₆ octahedron]", "Ge": "6 Se (2 at 2.82 and 4 at 2.83 Å) [GeSe₆ octahedron]", "Se1": "3 Li (2 at 2.80 and 1 at 2.87 Å), 1 Ge at 2.82 Å and 2 Pa at 2.88 Å", "Se2": "1 Pa at 2.81 Å, 2 Ge at 2.83 Å and 3 Li (2 at 2.84 and 1 at 2.88 Å)"}, "shortest_distances_of_other_pairs_Å": {"Li–Pa": 3.96, "Li–Ge": 3.96, "Li–Li": 4.0, "Pa–Pa": 4.0, "Ge–Ge": 4.0}, "lowest_mixture_of_other_formulas": [{"formula": "Li3PaSe4", "space_group": "P2/c", "share_of_atoms": 0.667, "formation_energy_eV_per_atom": -1.523, "structure_is_from": "Alexandria"}, {"formula": "Pa2Se5", "space_group": "C2/c", "share_of_atoms": 0.146, "formation_energy_eV_per_atom": -1.499, "structure_is_from": "Alexandria"}, {"formula": "Ge", "share_of_atoms": 0.094}, {"formula": "GeSe2", "space_group": "P2_1/c", "share_of_atoms": 0.094, "formation_energy_eV_per_atom": -0.317, "structure_is_from": "the Materials Project"}], "energy_above_that_mixture_meV_per_atom": 84}, "notes_on_the_results": {"notes": ["The states at the Fermi level are averaged over about 0.1 eV. Its bands overlap so little that this average may be what gives it most of them, so they and the Sommerfeld coefficient are only rough.", "Through its 6 Se, Li1 shares edges with 6 Li, 4 Pa and 2 Ge, and corners with 6 Ge. Through its 6 Se, Li2 shares edges with 6 Li, 2 Pa and 4 Ge, and corners with 6 Pa. Through its 6 Se, Pa shares edges with 6 Li, 2 Pa and 4 Ge, and corners with 6 Li. Through its 6 Se, Ge shares edges with 6 Li, 4 Pa and 2 Ge, and corners with 6 Li.", "The formation energy is relative to bcc Li, tetragonal Pa, diamond Ge and trigonal Se.", "The magnetic order is undecided, since the lowest states are too close to rank with confidence.", "It has no gap, as the valence and conduction bands overlap, by at least 0.17 eV. r²SCAN puts the filled 5f levels of protactinium too high and the empty ones too low, which can close a gap, and then makes its magnetic order unreliable.", "With spin–orbit coupling it has no gap, as the valence and conduction bands, of both spins together, overlap by at least 0.08 eV. Without it there is none, as they overlap by at least 0.17 eV. The two overlaps come from different k-points, so a change in them needn't all be the coupling's.", "Its bands, in r²SCAN, touch or overlap only slightly, and that functional can close a real gap."]}, "run_times": {"relaxation_and_ground_state": ["The learned potential PET-MAD, first guess at the structure, which DFT may not use (8 atoms): 9 s on 4 vCPUs (Intel Xeon).", "r²SCAN single point, 7 runs (8 atoms): from 10 s (180 k-points, light settings) to 27 s (180 k-points, spin-polarised, light settings) on 4 vCPUs (Intel Xeon), summing to 2.6 min.", "r²SCAN single point, 12 runs (spin-polarised): from 9 s (8 atoms, 210 k-points, light settings) to 36 s (32 atoms, 45 k-points, light settings) on 16 vCPUs, summing to 3.7 min.", "r²SCAN relaxation (8 atoms, 240 k-points, spin-polarised, 7 steps): 36 s on 16 vCPUs (Intel Xeon).", "r²SCAN single point (16 atoms, 96 k-points, spin-polarised, light settings): 25 s on 16 vCPUs (Intel Xeon).", "r²SCAN single point with band energies, 5 runs (8 atoms, 504 k-points, spin-polarised): from 18 s (bands at 48 k-points) to 33 s (bands at 26 k-points) on 16 vCPUs, summing to 2.4 min.", "r²SCAN single point with density of states (8 atoms, 96 k-points, 768-point k-mesh for the density of states, spin-polarised): 13 s on 16 vCPUs (Intel Xeon).", "r²SCAN+SOC single point with density of states (8 atoms, 96 k-points, 768-point k-mesh for the density of states): 73 s on 16 vCPUs (Intel Xeon).", "r²SCAN+SOC single point with band energies (8 atoms, 96 k-points, bands at 19 k-points): 22 s on 16 vCPUs (Intel Xeon).", "Together these used 2.6 vCPU-hours."]}}